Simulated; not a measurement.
{"formula": "BaMg2Sn4", "space_group": "Immm", "property": "plasma frequency and Fermi velocity", "method": {"name": "r²SCAN", "program": "The DFT code and BoltzTraP2 26.3.1", "known_error": "In our tests on 28 metals, its plasma frequencies missed the measured ones by 13% in the median and were mostly too high, most of all in the magnets Fe and FeSn, at 1.7 and 2.6 times the measured."}, "notes": ["BoltzTraP2 interpolated the bands from 433 irreducible k-points. The sums over the Fermi surface are at 300 K, without spin–orbit coupling. The plasma frequency is Drude's, unscreened. All electrons are taken to have one mean free path λ, which isn't calculated. Correlations that make electrons heavier are left out.", "The remaining notes are on the crystal's structure and ground state.", "r²SCAN puts grey tin, the reference for Sn, about 0.1 eV per atom too far below white tin, the metal (against the real difference in Mehl et al., arXiv:2010.07168). So a metal's formation energy can be about 0.1 eV too high for each Sn atom, as our fit to measured intermetallics also finds, with a wide scatter. That changes its energy above the hull only where elemental Sn is a competing phase."], "values": {"plasma_frequency_eV": 3.77, "rms_fermi_velocity_1e5_m_per_s": 7.93, "resistivity_times_mean_free_path_1e-16_ohm_m2": 28.4, "lowest_plasma_frequency_eV": 3.06, "highest_plasma_frequency_eV": 4.43, "resistivity_times_mean_free_path_along_best_axis_1e-16_ohm_m2": 21.5, "resistivity_times_mean_free_path_along_worst_axis_1e-16_ohm_m2": 39.1}, "structure": {"cell": {"a": 4.416, "b": 4.597, "c": 20.744}, "sites": [["Ba", "2a", 0, 0, 0], ["Mg", "4j", 0.5, 0, 0.1792], ["Sn", "4i", 0, 0, 0.4113], ["Sn", "4j", 0.5, 0, 0.3195]], "relaxed_in": "r²SCAN", "starting_structure": "a calculated one from the Alexandria database"}, "ground_state": {"method": "r²SCAN", "program": "dft", "energy_above_hull_meV_per_atom": 91, "magnetic_order": "none"}, "notes_on_the_results": {"notes": ["The plasma frequency is 4.43 eV along b, 3.69 along a and 3.06 along c, with a root mean square of 3.77. On their own k-mesh, these sums have 0.26 states per eV and atom at the Fermi level.", "The resistivity times λ is 21.5 × 10⁻¹⁶ Ω m² along b, 29.9 along a and 39.1 along c, with a harmonic mean of 28.4."]}, "run_times": {"this_property": ["r²SCAN single point with band energies (7 atoms, 200 k-points, bands at 76 k-points): 18 s on 4 vCPUs (AMD EPYC).", "r²SCAN single point with band energies, 4 runs (7 atoms, 200 k-points): from 10 s (bands at 192 k-points) to 11 s (bands at 320 k-points) on 16 vCPUs (AMD EPYC), summing to 42 s.", "BoltzTraP2, band interpolation and Boltzmann transport, 3 runs (7 atoms, 4 bands): from 6 s (76 irreducible k-points) to 8 s (433 irreducible k-points) on 4 vCPUs (AMD EPYC), summing to 20 s.", "Together these used 14 vCPU-minutes."]}}